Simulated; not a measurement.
{"material": "amorphous SiO₂/largely crystalline HfO₂ with an oxide layer of 50% Lu and 50% Nd", "family": "dipole layers between amorphous silica and largely crystalline hafnia", "design": {"dopant": "Lu", "codopant": "Nd", "share": 50}, "added_cations_1e14_per_cm2": {"Lu": 3.63, "Nd": 3.63}, "method": "Learned potentials made this structure. NEP89 quenched the two films, and PET-MAD relaxed them, and then, with every mass set to 25 u, melted the middle of the stack at 5000 K, held it at 3200 K for 4.5 ps, cooled it to 1400 K in 9 ps and then to 100 K, and relaxed it. r²SCAN in our DFT code at 500 eV (PAW, Γ point, dipole correction) then relaxed it for up to 12 steps, towards 0.12 eV/Å. Atoms tagged 0 stayed where the potentials put them, and those tagged 2 moved as one body. The undoped stacks' and crystalline oxides' values were calculated beforehand in our DFT code, with the same PAW files. A threshold shift is the vacuum step of a blank, which is the same stack with a layer of HfO₂, less this stack's. The learned potential is poor for open 4f shells, so it melted La in place of Nd, and only the DFT relaxation tells the two apart. There Nd is trivalent, with its 4f electrons held in the core, so their levels are left out of the gap.", "check_against_measurements": "This method missed its check: for six elements, differences between mean shifts were 0.32 V off, where 0.25 was allowed and predicting no change gives 0.44. That supports a large change's direction, and not its size. The other quantities are unchecked. No measured shift was compared for Lu. No measured shift was compared for Nd.", "limits": "There is no silicon channel, gate metal or fixed charge, and the layer was put at the interface by hand. The potentials have no explicit long-range electrostatics. PET-MAD's energies favour large dipoles more than r²SCAN's do, so it probably exaggerates differences between layers. The slab's free faces can set its gap. The melt's height is fixed by an assumed volume for each oxide, which the added thickness mostly repeats.", "note": "This is one small glass. Its step scatters from glass to glass by 0.6 to 1.2 V, depending on the layer, so only the mean of many is a prediction. A state's shares are as our DFT code divides it among the atoms, and another division would give other shares.", "caution": "Some of these results are doubtful; see the notes after them.", "zero_of_the_shifts": "The blank only adds HfO₂ to HfO₂, which should shift nothing, yet its vacuum step lies 0.26 ± 0.05 V from that of the stack with no layer, for an unknown cause. So the zero of these shifts is unsure by about that much, and those from the blank were mostly more negative than the measured ones.", "threshold_shift_of_all_cells_V": {"mean": -0.295, "standard_error": 0.064, "cells": 128, "mean_from_the_stack_with_no_layer": -0.03}, "r2SCAN": {"vacuum_step_hafnia_less_silica_eV": -0.217, "slab_gap_eV": 3.65, "highest_filled_state_shares": {"O": 0.96, "Si": 0.0, "Hf": 0.04, "Lu": 0.0, "Nd": 0.0}, "lowest_empty_state_shares": {"O": 0.57, "Si": 0.42, "Hf": 0.0, "Lu": 0.01, "Nd": 0.0}, "threshold_shift_V": -1.375, "largest_force_left_eV_per_angstrom": 0.562, "dopants": {"Lu": {"effective_coordination_number": 5.05, "oxygen_bond_angstrom": 2.19, "share_of_its_oxygens_on_Si": 0.62, "share_of_its_oxygens_on_Hf": 0.48}, "Nd": {"effective_coordination_number": 5.74, "oxygen_bond_angstrom": 2.388, "share_of_its_oxygens_on_Si": 0.35, "share_of_its_oxygens_on_Hf": 0.71}}, "Si_O_Si_bridges": 40, "oxygens_on_one_Si": 15, "O_O_bonds": 0}, "structure_from_the_learned_potentials": {"cell_angstrom": [10.5, 10.5, 29.0], "elements": "O O O Si O O Si O O Si Si Si O O Si Si O Si O Si O Si Si Si O O Si O Si O O O Si Si O O Si O O Si O O Si O O O O O O O O O O Si O Si Si O O Si O O O O O O O O Si O O O O O O O Hf Hf Hf Hf Hf Hf O Hf O Hf O O O O Hf O Hf O O O Hf O O Hf O O O O O O Hf Hf O O O O Hf Hf O O O O O O O O O O Hf O O O O O Hf Hf Hf Hf O Hf O Hf O O O O O Hf O O O O Lu O Lu Nd O Nd O Lu O Nd Nd O Lu O O O", "tags": "10010000100000111011110111110010001010000100001011110011000110000111010121122221211111121222112222112211111121212121211121222121221122221212122111111111111111111111", "positions_angstrom": [[9.451, 1.895, 13.275], [1.394, 6.51, 7.368], [8.62, 4.161, 5.111], [10.426, 6.625, 11.109], [8.257, 10.079, 8.65], [5.277, 7.773, 5.582], [3.845, 8.242, 6.15], [9.301, 0.424, 6.549], [4.909, 8.528, 9.944], [4.896, 7.31, 8.861], [1.675, 0.043, 8.736], [8.517, 4.153, 8.239], [9.757, 8.275, 7.282], [2.667, 0.768, 7.699], [8.276, 10.192, 10.296], [8.264, 2.139, 12.201], [3.846, 7.824, 14.832], [6.628, 7.547, 6.436], [4.667, 5.935, 9.69], [2.1, 0.867, 11.683], [5.815, 6.98, 11.78], [5.03, 8.807, 14.217], [4.367, 3.67, 6.153], [5.702, 8.555, 11.36], [9.726, 9.69, 10.808], [0.615, 5.257, 11.443], [8.098, 4.948, 11.106], [0.261, 7.806, 12.206], [2.022, 5.938, 5.985], [6.277, 7.185, 8.003], [7.129, 9.27, 11.018], [3.202, 4.806, 6.019], [3.911, 0.792, 6.689], [8.727, 9.536, 7.2], [5.322, 2.359, 10.18], [3.847, 7.892, 7.754], [10.359, 9.418, 12.292], [3.892, 2.138, 5.731], [4.679, 3.568, 7.743], [0.535, 7.675, 8.088], [0.061, 2.708, 6.279], [6.862, 2.103, 12.981], [7.195, 4.681, 5.781], [7.486, 8.92, 6.368], [1.434, 8.998, 8.332], [0.747, 5.16, 5.269], [7.512, 8.155, 16.992], [3.81, 9.864, 5.908], [0.047, 7.122, 9.564], [8.154, 1.22, 10.848], [5.238, 10.225, 14.998], [1.169, 10.303, 12.553], [7.202, 4.192, 7.319], [10.064, 4.243, 5.93], [8.784, 6.332, 11.642], [5.163, 5.578, 11.235], [5.148, 2.332, 8.671], [7.341, 6.294, 5.72], [0.371, 0.977, 8.535], [2.641, 3.748, 15.041], [2.268, 0.146, 10.21], [2.702, 7.331, 5.396], [9.688, 4.899, 7.382], [8.979, 2.593, 8.355], [5.714, 4.137, 5.303], [1.979, 4.809, 14.007], [6.544, 4.671, 11.332], [8.34, 5.002, 9.539], [9.943, 1.676, 7.404], [4.943, 9.203, 12.616], [5.21, 1.019, 7.684], [3.522, 1.131, 12.346], [10.026, 0.874, 23.889], [6.769, 2.32, 19.25], [6.742, 7.61, 19.673], [1.277, 3.267, 21.873], [3.03, 4.684, 22.355], [1.277, 2.021, 23.461], [8.283, 7.266, 23.464], [1.196, 1.187, 16.565], [6.529, 4.685, 22.354], [8.379, 1.02, 19.896], [9.976, 7.388, 19.392], [8.226, 6.175, 19.899], [6.447, 5.237, 20.353], [3.07, 9.247, 18.34], [4.538, 2.655, 17.775], [8.288, 8.515, 21.882], [4.675, 5.39, 18.295], [1.279, 5.794, 22.074], [10.03, 9.93, 22.367], [1.281, 8.516, 21.881], [4.638, 1.314, 16.113], [10.034, 5.043, 20.317], [10.033, 8.562, 23.844], [3.028, 8.564, 23.837], [8.278, 2.019, 23.459], [3.027, 3.317, 23.83], [6.556, 1.801, 16.225], [7.097, 3.411, 17.386], [10.028, 3.315, 23.835], [4.778, 0.546, 22.071], [4.003, 2.828, 14.738], [8.222, 5.0, 18.318], [6.486, 10.417, 20.25], [3.096, 2.4, 19.849], [4.805, 6.574, 19.857], [4.898, 1.454, 19.617], [4.78, 5.798, 22.066], [1.345, 5.306, 18.352], [6.526, 3.315, 23.825], [1.201, 10.475, 18.329], [3.027, 9.932, 22.364], [6.57, 9.195, 18.442], [3.033, 6.121, 23.883], [8.926, 2.785, 16.893], [8.281, 0.542, 22.075], [4.949, 0.1, 18.075], [2.872, 7.64, 19.71], [9.96, 2.282, 19.659], [3.028, 0.876, 23.886], [1.426, 2.625, 17.997], [1.276, 0.544, 22.076], [4.776, 3.272, 21.871], [6.528, 9.933, 22.363], [3.076, 10.364, 20.132], [6.53, 6.122, 23.882], [3.065, 5.132, 20.274], [8.284, 3.267, 21.873], [8.281, 5.795, 22.071], [1.221, 6.482, 19.951], [1.26, 1.239, 19.888], [4.777, 2.022, 23.455], [4.782, 7.268, 23.461], [10.029, 6.12, 23.887], [10.03, 4.682, 22.359], [10.072, 10.397, 20.362], [1.28, 7.267, 23.466], [1.44, 2.623, 15.145], [6.531, 8.564, 23.835], [8.245, 10.399, 18.268], [4.78, 8.52, 21.879], [6.526, 0.875, 23.884], [3.081, 4.047, 18.467], [2.927, 4.728, 16.33], [8.824, 3.662, 11.764], [10.393, 7.135, 15.443], [1.887, 8.068, 17.206], [10.133, 3.929, 18.353], [6.411, 7.929, 14.422], [4.85, 2.672, 12.449], [9.996, 8.689, 17.45], [4.165, 4.665, 12.037], [8.64, 7.368, 14.094], [2.92, 0.266, 16.459], [1.997, 6.741, 15.544], [6.66, 4.72, 15.99], [5.603, 6.573, 16.349], [8.315, 0.926, 15.094], [1.337, 2.265, 11.524], [0.543, 3.616, 12.752], [9.209, 9.476, 13.438], [10.216, 0.059, 15.977], [4.793, 8.067, 18.147]]}, "structure_after_r2SCAN": {"cell_angstrom": [10.5, 10.5, 29.0], "elements": "O O O Si O O Si O O Si Si Si O O Si Si O Si O Si O Si Si Si O O Si O Si O O O Si Si O O Si O O Si O O Si O O O O O O O O O O Si O Si Si O O Si O O O O O O O O Si O O O O O O O Hf Hf Hf Hf Hf Hf O Hf O Hf O O O O Hf O Hf O O O Hf O O Hf O O O O O O Hf Hf O O O O Hf Hf O O O O O O O O O O Hf O O O O O Hf Hf Hf Hf O Hf O Hf O O O O O Hf O O O O Lu O Lu Nd O Nd O Lu O Nd Nd O Lu O O O", "tags": "10010000100000111011110111110010001010000100001011110011000110000111010121122221211111121222112222112211111121212121211121222121221122221212122111111111111111111111", "positions_angstrom": [[9.571, 1.88, 13.18], [1.394, 6.51, 7.368], [8.62, 4.161, 5.111], [10.48, 6.623, 11.099], [8.257, 10.079, 8.65], [5.277, 7.773, 5.582], [3.845, 8.242, 6.15], [9.301, 0.424, 6.549], [4.943, 8.552, 9.916], [4.896, 7.31, 8.861], [1.675, 0.043, 8.736], [8.517, 4.153, 8.239], [9.757, 8.275, 7.282], [2.667, 0.768, 7.699], [8.362, 10.168, 10.285], [8.36, 2.142, 12.14], [4.037, 8.18, 14.789], [6.628, 7.547, 6.436], [4.684, 5.937, 9.688], [2.149, 0.88, 11.645], [5.714, 7.042, 11.81], [5.316, 9.027, 14.153], [4.367, 3.67, 6.153], [5.76, 8.601, 11.32], [9.816, 9.651, 10.762], [0.634, 5.228, 11.388], [8.144, 4.994, 11.126], [0.442, 7.797, 12.134], [2.022, 5.938, 5.985], [6.277, 7.185, 8.003], [7.217, 9.219, 10.951], [3.202, 4.806, 6.019], [3.911, 0.792, 6.689], [8.727, 9.536, 7.2], [5.549, 2.385, 10.135], [3.847, 7.892, 7.754], [10.442, 9.367, 12.256], [3.892, 2.138, 5.731], [4.679, 3.568, 7.743], [0.535, 7.675, 8.088], [0.061, 2.708, 6.279], [6.942, 2.069, 12.865], [7.195, 4.681, 5.781], [7.486, 8.92, 6.368], [1.434, 8.998, 8.332], [0.747, 5.16, 5.269], [8.262, 8.83, 16.346], [3.81, 9.864, 5.908], [0.047, 7.097, 9.537], [8.271, 1.203, 10.804], [5.855, 10.392, 14.873], [1.226, 10.316, 12.505], [7.202, 4.192, 7.319], [10.064, 4.243, 5.93], [8.847, 6.373, 11.634], [5.173, 5.62, 11.24], [5.148, 2.332, 8.671], [7.341, 6.294, 5.72], [0.371, 0.977, 8.535], [3.042, 4.091, 14.609], [2.325, 0.141, 10.183], [2.702, 7.331, 5.396], [9.688, 4.899, 7.382], [8.979, 2.593, 8.355], [5.714, 4.137, 5.303], [2.153, 5.224, 13.881], [6.582, 4.765, 11.38], [8.315, 4.994, 9.54], [9.943, 1.676, 7.404], [5.138, 9.392, 12.57], [5.21, 1.019, 7.684], [3.578, 1.168, 12.293], [10.621, 1.243, 23.316], [7.351, 2.729, 18.676], [7.39, 7.993, 19.044], [1.872, 3.636, 21.3], [3.624, 5.053, 21.782], [1.872, 2.39, 22.888], [8.878, 7.635, 22.891], [1.738, 1.47, 16.054], [7.124, 5.054, 21.781], [8.931, 1.45, 19.352], [10.538, 7.783, 18.998], [8.892, 6.556, 19.374], [7.077, 5.636, 19.807], [3.667, 9.578, 17.914], [5.038, 2.945, 17.334], [8.883, 8.884, 21.309], [5.275, 5.629, 17.882], [1.874, 6.164, 21.501], [10.625, 10.299, 21.794], [1.875, 8.885, 21.308], [5.186, 1.65, 15.726], [10.694, 5.417, 19.733], [10.628, 8.931, 23.271], [3.623, 8.933, 23.264], [8.873, 2.388, 22.886], [3.622, 3.686, 23.257], [7.077, 2.274, 15.7], [7.784, 3.856, 16.77], [10.622, 3.684, 23.262], [5.373, 0.915, 21.498], [4.383, 3.105, 14.383], [8.844, 5.412, 17.783], [7.07, 10.784, 19.675], [3.66, 2.708, 19.404], [5.503, 6.95, 19.335], [5.51, 1.821, 19.135], [5.375, 6.168, 21.493], [1.934, 5.703, 17.634], [7.121, 3.684, 23.252], [1.824, 10.847, 17.846], [3.621, 10.301, 21.79], [7.106, 9.551, 17.826], [3.628, 6.49, 23.31], [9.551, 3.217, 16.389], [8.875, 0.911, 21.502], [5.51, 0.44, 17.59], [3.65, 7.969, 19.335], [10.542, 2.652, 19.148], [3.623, 1.245, 23.313], [2.006, 2.97, 17.49], [1.871, 0.913, 21.503], [5.371, 3.641, 21.298], [7.123, 10.302, 21.79], [3.686, 10.676, 19.621], [7.125, 6.491, 23.309], [3.502, 5.432, 19.709], [8.879, 3.636, 21.3], [8.876, 6.164, 21.498], [1.878, 6.918, 19.274], [1.826, 1.629, 19.384], [5.372, 2.391, 22.882], [5.376, 7.637, 22.888], [10.624, 6.489, 23.314], [10.625, 5.051, 21.786], [10.603, 10.733, 19.755], [1.875, 7.636, 22.892], [1.866, 2.918, 14.647], [7.126, 8.933, 23.262], [8.732, 10.903, 17.665], [5.374, 8.89, 21.306], [7.121, 1.244, 23.31], [3.62, 4.316, 18.007], [3.619, 5.011, 15.863], [8.867, 3.689, 11.744], [10.697, 7.467, 15.534], [2.258, 8.263, 17.239], [10.734, 4.305, 17.833], [6.547, 7.963, 14.313], [4.988, 2.663, 12.28], [10.539, 9.216, 17.204], [4.184, 4.66, 12.009], [8.743, 7.305, 14.413], [3.451, 0.544, 15.924], [2.161, 6.925, 15.476], [7.445, 5.362, 15.422], [5.501, 6.511, 15.809], [8.604, 0.703, 14.924], [1.4, 2.285, 11.422], [0.636, 3.602, 12.709], [9.283, 9.402, 13.38], [10.757, 0.356, 15.557], [5.389, 8.345, 17.518]]}, "notes_on_the_results": {"known_limit": "Where our DFT code holds a lanthanide's 4f shell in the core, it uses pslibrary's PAW files with an added f projector. That projector was set by agreement with VASP, so a repeat in VASP isn't wholly independent. "}, "run_times": ["melt and quench of 2 cells with the learned potential PET-MAD, 64 runs (164 atoms): 2,451 to 6,297 s each on 4 vCPUs (AMD EPYC, Intel Xeon).", "r²SCAN relaxation in our DFT code, 128 runs (164 atoms): 128 to 1,250 s each on 16 vCPUs (AMD EPYC, Intel Xeon).", "HSE06 single point in our DFT code, 4 runs (164 atoms): 422 to 1,020 s each on 16 vCPUs (AMD EPYC, Intel Xeon)."]}